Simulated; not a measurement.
{"formula": "Sc12Ni6Cu", "space_group": "Im-3", "property": "relaxed structure and formation energy", "method": {"name": "r²SCAN", "program": "dft", "known_error": "On alloys and other crystals with few anions or none in our tests, it missed measured formation enthalpies by 0.05 eV per atom and volumes by 1.5% on average. Its competing phases and elements may have used any of our builds. Put on one zero, their energies agreed within 0.13 meV per atom in nine of ten, but about one magnetic run in fifty ended in another state."}, "notes": ["A learned potential took the relaxation's first steps, and DFT finished it. No distortion of lower symmetry was looked for, except any that an order of spins or orbitals brings, so the crystal may be unstable against one.", "The hull is built from a list of measured and predicted phases of these elements, in the same method. Most of those were relaxed by a learned potential and then loosely by DFT, which in a few left the potential's cell as it was.", "In our tests the cohesive energies of 22 transition metals missed by 0.4 eV per atom on average, and a compound carries its elements' errors in proportion.", "The states at the Fermi level are averaged over about 0.1 eV.", "The formation energy is relative to hcp Sc (ferromagnetic in r²SCAN, unlike the real metal; the moments lower that metal by about 40 meV per Sc atom), ferromagnetic fcc Ni and fcc Cu.", "Our list of phases has no other structure of this formula, so none was compared."], "caution": "Some of these results are doubtful; see the notes after them.", "values": {"formation_energy_eV_per_atom": -0.286, "energy_above_hull_meV_per_atom": 58, "cohesive_energy_eV_per_atom": 4.5, "band_gap_eV": 0.0, "states_at_fermi_level_per_eV_per_atom": 1.01, "unenhanced_sommerfeld_coefficient_mJ_per_K2_per_mol_of_atoms": 2.38, "density_g_per_cm3": 4.46, "volume_Å3_per_atom": 18.74, "magnetic_order": "ferromagnetic", "kind_of_order_is_decided_in_this_method": false, "net_moment_μB_per_formula_unit": 3.25, "dimensions_of_bonding": 3, "is_polar": false, "nearest_neighbours_Å": {"Ni–Ni": 2.35, "Sc–Ni": 2.45, "Sc–Cu": 3.11}, "neighbours": {"Sc": "4 Ni (1 at 2.45, 2 at 2.74 and 1 at 3.16 Å), 1 Cu at 3.11 Å and 9 Sc (4 at 3.26, 1 at 3.32 and 4 at 3.36 Å)", "Ni": "1 Ni at 2.35 Å and 8 Sc (2 at 2.45, 4 at 2.74 and 2 at 3.16 Å)", "Cu": "12 Sc at 3.11 Å [icosahedron]"}, "lowest_mixture_of_other_formulas": [{"formula": "Sc2Ni", "space_group": "Pnma", "share_of_atoms": 0.737, "formation_energy_eV_per_atom": -0.337, "structure_is_by_analogy": true}, {"formula": "Sc3Ni2Cu", "space_group": "P4/mmm", "share_of_atoms": 0.21, "formation_energy_eV_per_atom": -0.402, "structure_is_from": "Alexandria"}, {"formula": "Sc2Cu", "space_group": "Pnma", "share_of_atoms": 0.053, "formation_energy_eV_per_atom": -0.205, "structure_is_by_analogy": true}], "energy_above_that_mixture_meV_per_atom": 58}, "structure": {"cell": {"a": 8.93}, "sites": [["Sc", "24g", 0, 0.1858, 0.295], ["Ni", "12e", 0.1316, 0, 0.5], ["Cu", "2a", 0, 0, 0]], "relaxed_in": "r²SCAN", "before_relaxation": {"source": "a guess, made by putting other elements into a known structure and scaling its cell", "space_group": "Im-3", "cell": {"a": 8.994}, "sites": [["Sc", "24g", 0, 0.183, 0.3061], ["Ni", "12e", 0.1269, 0, 0.5], ["Cu", "2a", 0, 0, 0]]}}, "notes_on_the_results": {"notes": ["The magnetic order is undecided, since the lowest states are too close to rank with confidence. DFT often gives a metal weak moments that the real one lacks, so this one's may not be real."]}, "run_times": {"relaxation_and_ground_state": ["The learned potential PET-OMat, first guess at the structure, which DFT may not use (19 atoms): 8 s on 4 vCPUs (Intel Xeon).", "r²SCAN single point, 5 runs (19 atoms): from 13 s (5×5×5 k-mesh, light settings) to 27 s (5×5×5 k-mesh, spin-polarised, light settings) on 4 vCPUs, summing to 1.7 min.", "r²SCAN single point, 6 runs (spin-polarised): from 12 s (19 atoms, 256 k-points) to 64 s (38 atoms, 108 k-points, light settings) on 16 vCPUs, summing to 2.8 min.", "r²SCAN relaxation (19 atoms, 5×5×5 k-mesh, spin-polarised, 5 steps): 21 s on 16 vCPUs (Intel Xeon).", "r²SCAN single point with band energies (19 atoms, 256 k-points, bands at 59 k-points, spin-polarised): 44 s on 16 vCPUs (Intel Xeon).", "Together these used 69 vCPU-minutes."]}}